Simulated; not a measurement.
{"formula": "In2UMoO8", "space_group": "Cmmm", "property": "magnetic ground state among collinear orders", "method": {"name": "r²SCAN+U (U = 1 eV on uranium and 2.7 eV on Mo)", "program": "dft", "known_error": "On oxides and halides of Ce and uranium we have tested it on only two measured magnets, which are too few to give its error."}, "notes": ["The moments are spins alone, and a site's is that within a sphere whose radius is about 0.4 of its atom's shortest bond. That holds only a third to three quarters of a 4d or 5d ion's spin.", "The values with spin–orbit coupling rest on a further run, with no atom moved and the spins started along c. All the others leave it out.", "The gap in r²SCAN+U may be too narrow, but a U on Mo or W can also open a gap in a crystal that is really a metal."], "caution": "Some of these results are doubtful; see the notes after them.", "values": {"magnetic_order": "antiferromagnetic", "kind_of_order_is_decided_in_this_method": true, "net_moment_μB_per_formula_unit": 0.0, "site_moments_μB": {"U": [0.07, -0.07], "Mo": [1.07, -1.07]}, "with_spin_orbit": {"sizes_of_spin_moments_μB": {"Mo": 1.07}}, "without_it_on_the_same_k_points": {"sizes_of_spin_moments_μB": {"Mo": 1.07}}, "list_of_orders": [{"order": "the ground state's order (spins opposed in half of the Mo–Mo pairs at 4.88 Å and none at 6.57 Å)", "energy_meV_per_magnetic_atom": -4.1}, {"order": "spins opposed in all of the Mo–Mo pairs at 4.88 Å and none at 6.57 Å", "energy_meV_per_magnetic_atom": -1.7}, {"order": "parallel spins", "energy_meV_per_magnetic_atom": 0}, {"order": "spins opposed in half of the Mo–Mo pairs at 4.88 Å and all at 6.57 Å", "energy_meV_per_magnetic_atom": 1.8}]}, "structure": {"cell": {"a": 6.807, "b": 7.002, "c": 6.566}, "sites": [["In", "4k", 0, 0, 0.2594], ["U", "2b", 0.5, 0, 0], ["Mo", "2c", 0.5, 0, 0.5], ["O", "4g", 0.198, 0, 0], ["O", "4h", 0.2103, 0, 0.5], ["O", "8n", 0, 0.3127, 0.251]], "relaxed_in": "r²SCAN+U (U = 1 eV on uranium and 2.7 eV on Mo)", "starting_structure": "a calculated one from the Alexandria database"}, "ground_state": {"method": "r²SCAN+U", "program": "dft", "energy_above_hull_meV_per_atom": 57}, "notes_on_the_results": {"notes": ["By their coarse meshes of k-points, the list's energies can be several meV off.", "Spins are opposed in half of the Mo–Mo pairs at 4.88 Å and in none at 6.57 Å. The spins form alternating (110) layers, 4.9 Å apart.", "This is the lowest state found from seven collinear starts. The list's distances and energies, per Mo, are from rougher runs with fewer k-points, on the structure relaxed from parallel spins. With the full k-points, and relaxed only where that promised a gain, this state lies 4.1 meV per Mo below parallel spins. Relaxing this order promised next to no gain, so its structure is the one to which the parallel start relaxed. The list leaves out further states, from +4.5 up.", "The electrons with a U may settle in several states, and this is the lowest that a search found in this cell."]}}